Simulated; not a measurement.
{"molecule": "Nb(OMe)3", "what": "How trimethoxoniobium ionises, takes up an electron and breaks into ions, in the gas", "formula": "C3H9NbO3", "ligands": {"OMe": "methoxo"}, "about": "Each species is calculated as one molecule in vacuum, in its lowest form found. Molecules are chosen to fill series, and some have never been made.", "series": ["The ions of M(OMe)3, in the gas", "The ions of NbX3, in the gas", "The ions of Nb(OMe)ₙ, in the gas", "Ions by the loss of OMe from M(OMe)3, in the gas", "Ions by the loss of X from NbX3, in the gas", "Ions by the loss of OMe from Nb(OMe)ₙ, in the gas"], "method": {"program": "PySCF 2.15.1, with density fitting. Our own code converges most of its orbitals, by direct minimisation, moves the atoms, and does some of its sums in a faster order.", "structures": "Relaxed in ωB97X-D3(BJ) and def2-TZVP (def2-SVP on C and H past 12 atoms), with core potentials beyond Kr, and with diffuse s and p functions for an anion. Differences of its forces gave the harmonic vibrations. Hirshfeld's charges and spins rest on spherical, spin-restricted Hartree–Fock atoms in their ground configurations, with fractional fillings.", "search": "A neutral's shapes, conformers and spins were searched with the learned potential OrbMol-v2, and then with DFT. Each ion was relaxed in its likely spins, first in def2-SVP, from the neutral's structure, from forms that the potential proposed and, with up to 8 atoms, from stretched and bent ones. It's the lowest form that any start reached, even if its bonds changed. Other isomers weren't searched for, and may lie lower.", "energies": "Differences of single points on those structures, with all electrons and scalar relativity (X2C), in x2c-TZVPPall with diffuse s, p and d functions (on H, x2c-TZVPall with a diffuse s). Each electronic state is the lowest found in ωB97X-D3(BJ), and the other methods start from it. Open shells are unrestricted, and so is a singlet where that was found to lower it. The main method is ωB97M-V, whose VV10 term is added after convergence, and B2GP-PLYP is a double hybrid. Each species has the spin that is lowest in ωB97M-V, unless all three other functionals put another lower. PBE0, and r²SCAN more so, tend to spread a hole or an extra electron too widely, which makes such ions too stable. An anion counts only if it holds its electron, in ωB97M-V and at its own structure, since the energy of one that doesn't depends on the basis.", "CCSD(T)": "On BHandHLYP's determinant of the same state, in x2c-QZVPPall with diffuse s to f functions (on H, x2c-TZVPPall with diffuse s and p). The empty orbitals are cut to the natural ones with fillings over about 10⁻⁴, and MP2 adds the rest. The valence is correlated, with the outer core of groups 1 to 12 and the filled d shell of groups 13 and 14. It isn't extrapolated to a complete basis.", "shared_terms": "Every method's value includes the same spin–orbit shift, from two-component X2C with Boettger's screening, in a split-valence basis, with 30% exact and 70% non-collinear Slater exchange, whose spin part is scaled where a transition metal's spin would otherwise change. In tests that scaling itself lowered a state by up to 0.14 eV (2% of an ionisation energy), and which states had it isn't recorded. The shift can also miss much of a degenerate level's lowering, which matters most in small radicals of heavy metals. Adiabatic values and thresholds are for 0 K, with the same unscaled zero-point energies. Vertical ones have none. An affinity is positive where the anion lies below the neutral.", "neutrals_whose_search_was_refined_in_PBE0-D3(BJ)_in_dft": ["OCH3"]}, "checks_against_measurements": ["On 24 measured vertical ionisation energies of transition metals' compounds (d⁰ and d¹⁰ halides and oxides, metallocenes and two carbonyls), ωB97M-V is off by a mean of 0.22 eV (2.3%), which passes the limit of 5% that was set beforehand, as do its trends. It had no case like this one, so this counts as unchecked.", "On 23 measured adiabatic ionisation energies of transition metals' compounds (small oxides, carbonyls, Cp compounds and three monofluorides), ωB97M-V is off by a mean of 0.22 eV (2.9%), which passes the limit of 5% that was set beforehand, as do its trends. It had no case like this one, so this counts as unchecked.", "On 36 measured adiabatic electron affinities of transition metals' compounds (mostly oxides and carbonyls, with only two halides), ωB97M-V is off by a mean of 0.20 eV (9.8%), which passes the limit of 12% that was set beforehand, as do its trends. It had no case like this one, so this counts as unchecked.", "On 14 measured vertical detachment energies (two thirds of them of metal halides' closed-shell anions), ωB97M-V is off by a mean of 0.13 eV (2.7%), but that is too few to judge. It gave no value for 1 more. Its mean signed error is -2.0%, and its largest is 0.22 eV. Its differences between related molecules are 17% off, and 5 of the 5 that are clearly not zero have the right sign. The other methods' mean errors are PBE0-D3(BJ) 11.1% on 14, r²SCAN-D4 15.0% on 14, B2GP-PLYP-D3(BJ) 5.4% on 14, CCSD(T) 1.2% on 14.", "On 16 measured thresholds of dissociative ionisation (of halomethanes, three hydrides and three carbonyls), ωB97M-V is off by a mean of 0.25 eV (2.1%), which passes the limit of 3% that was set beforehand, as do its trends. It had no case like this one, so this counts as unchecked.", "Vertical affinities and the other thresholds have no check of their own."], "check_of_the_search": "120 of these molecules, of up to 25 atoms, were drawn at random and calculated again from other starts, with twice the search. Of 63 main-group ones, 59 kept their ionisation energies and adiabatic affinity within 0.05 eV (about 0.5% of an ionisation energy), and in 1 a value changed by over 0.2 eV or only one search found the ion. Of 57 with a transition metal, 54 kept their ionisation energies and adiabatic affinity within 0.05 eV (about 0.5% of an ionisation energy), and in none a value changed by over 0.2 eV or only one search found the ion.", "check_in_a_second_code": "Psi4 1.11 repeated ωB97M-V's single points for 56 small molecules drawn at random, from its own first guess and with no search for the electronic state. Of 99 adiabatic ionisation energies and affinities, 88 agree within 0.02 eV (about 0.2% of an ionisation energy, or 1% of an affinity), and 9 differ by over 0.1 eV. In 8 of those Psi4's total energies are the higher, as they would be if it stopped in a higher state. The median difference is 0.3 meV. ", "doubts": ["Some of these results are doubtful; see the notes after them."], "ionisation": {"vertical_ionisation_energy": {"eV": {"ωB97M-V": 5.89, "PBE0-D3(BJ)": 5.62, "r²SCAN-D4": 5.45, "B2GP-PLYP-D3(BJ)": 5.67, "CCSD(T)": 5.82}, "agreement": "They agree on its sign, and span 0.44 eV (7% of ωB97M-V's).", "of_which_eV": {"spin–orbit": 0.0}}, "adiabatic_ionisation_energy": {"eV": {"ωB97M-V": 5.8, "PBE0-D3(BJ)": 5.55, "r²SCAN-D4": 5.41, "B2GP-PLYP-D3(BJ)": 5.59, "CCSD(T)": 5.73}, "agreement": "They agree on its sign, and span 0.39 eV (7% of ωB97M-V's).", "of_which_eV": {"zero-point": 0.03, "spin–orbit": 0.0}}, "the_ion's_relaxation_from_the_neutral's_structure_in_ωB97M-V_eV": -0.12, "the_orbital_that_is_emptied_in_ωB97M-V": {"percent_on": {"Nb 4d": 66, "Nb 5s": 30}, "rms_radius_Å": 1.6, "without_that_electron_it_is_a": "doublet"}}, "attachment": {"adiabatic_electron_affinity": {"eV": {"ωB97M-V": 0.01, "PBE0-D3(BJ)": 0.14, "r²SCAN-D4": 0.21, "B2GP-PLYP-D3(BJ)": -0.16, "CCSD(T)": 0.04}, "agreement": "They disagree on its sign, and span 0.37 eV.", "of_which_eV": {"zero-point": 0.07, "spin–orbit": 0.0}}, "anion's_vertical_detachment_energy": {"eV": {"ωB97M-V": 0.4, "PBE0-D3(BJ)": 0.29, "r²SCAN-D4": 0.29, "B2GP-PLYP-D3(BJ)": 0.24, "CCSD(T)": 0.51}, "agreement": "They agree on its sign, and span 0.27 eV (68% of ωB97M-V's).", "of_which_eV": {"spin–orbit": 0.0}}, "the_extra_electron's_orbital_in_the_relaxed_anion_in_ωB97M-V": {"percent_on": {"Nb 5s": 49, "Nb 4d": 44, "beyond the free atoms' filled and partly filled shells": 4}, "rms_radius_Å": 2.4, "without_that_electron_it_is_a": "triplet"}, "notes": ["At the neutral's structure, Nb(OMe)3⁻ isn't bound in these calculations, so no vertical affinity is given."]}, "breaking": {"a_threshold_is": "The least energy that an electron has to bring, for two parts at rest in their lowest forms. An ion can appear later than that, since no barrier or rate of breaking is calculated, and attachment happens only at the molecule's resonances, which aren't calculated either. A negative threshold means that the step gives out energy. To break a bond into neutrals or an ion pair, an electron usually has to excite the molecule first, which can take several eV more than the energy given. Only the breaks that are listed were calculated, and another, such as one within a ligand or the loss of H2 or HX, may need less.", "breaks": [{"parts": [{"species": "Nb(OMe)2", "name": "dimethoxoniobium", "spins": {"Nb(OMe)2": "quartet", "Nb(OMe)2⁺": "triplet", "Nb(OMe)2⁻": "triplet"}, "in_ωB97M-V_eV": {"adiabatic ionisation energy": 6.58, "adiabatic electron affinity": 0.57}}, {"species": "OCH3", "name": "methoxy radical", "spins": {"OCH3": "doublet", "OCH3⁺": "singlet", "OCH3⁻": "singlet"}, "in_ωB97M-V_eV": {"adiabatic ionisation energy, to OCH3⁺ (rearranged)": 7.17, "adiabatic electron affinity": 1.46}, "notes": ["OCH3⁺ has 1 stretched or broken C–H bond (1.89 Å) and 1 new O–H contact at a bonding distance (0.98 Å).", "In the search's def2-SVP, the lowest form with the neutral's bonds is a triplet 3.5 eV higher, which may not be a minimum."]}], "thresholds": [{"bond dissociation energy at 0 K": "Nb(OMe)3 → Nb(OMe)2 + OCH3", "eV": {"ωB97M-V": 4.16, "PBE0-D3(BJ)": 3.76, "r²SCAN-D4": 3.76, "B2GP-PLYP-D3(BJ)": 4.21, "CCSD(T)": 4.28}, "agreement": "They agree on its sign, and span 0.52 eV (13% of ωB97M-V's).", "of_which_eV": {"zero-point": -0.14, "spin–orbit": 0.0}}, {"dissociative ionisation": "e⁻ + Nb(OMe)3 → Nb(OMe)2⁺ + OCH3 + 2 e⁻", "eV": {"ωB97M-V": 10.74, "PBE0-D3(BJ)": 10.52, "r²SCAN-D4": 10.73, "B2GP-PLYP-D3(BJ)": 10.87, "CCSD(T)": 11.08}, "agreement": "They agree on its sign, and span 0.56 eV (5% of ωB97M-V's).", "of_which_eV": {"zero-point": -0.12, "spin–orbit": 0.0}, "dissociation_energy_of_Nb(OMe)3⁺_into_these_in_ωB97M-V_eV": 4.94}, {"dissociative ionisation": "e⁻ + Nb(OMe)3 → Nb(OMe)2 + OCH3⁺ (rearranged) + 2 e⁻", "eV": {"ωB97M-V": 11.33, "PBE0-D3(BJ)": 11.13, "r²SCAN-D4": 11.2, "B2GP-PLYP-D3(BJ)": 11.38, "CCSD(T)": 11.42}, "agreement": "They agree on its sign, and span 0.29 eV (3% of ωB97M-V's).", "of_which_eV": {"zero-point": -0.03, "spin–orbit": 0.0}, "dissociation_energy_of_Nb(OMe)3⁺_into_these_in_ωB97M-V_eV": 5.53}, {"dissociative attachment": "e⁻ + Nb(OMe)3 → Nb(OMe)2⁻ + OCH3", "eV": {"ωB97M-V": 3.59, "PBE0-D3(BJ)": 3.45, "r²SCAN-D4": 3.51, "B2GP-PLYP-D3(BJ)": 3.81, "CCSD(T)": 3.74}, "agreement": "They agree on its sign, and span 0.36 eV (10% of ωB97M-V's).", "of_which_eV": {"zero-point": -0.18, "spin–orbit": 0.0}, "dissociation_energy_of_Nb(OMe)3⁻_into_these_in_ωB97M-V_eV": 3.59}, {"dissociative attachment": "e⁻ + Nb(OMe)3 → Nb(OMe)2 + OCH3⁻", "eV": {"ωB97M-V": 2.69, "PBE0-D3(BJ)": 2.39, "r²SCAN-D4": 2.37, "B2GP-PLYP-D3(BJ)": 2.71, "CCSD(T)": 2.74}, "agreement": "They agree on its sign, and span 0.37 eV (14% of ωB97M-V's).", "of_which_eV": {"zero-point": -0.17, "spin–orbit": 0.0}, "dissociation_energy_of_Nb(OMe)3⁻_into_these_in_ωB97M-V_eV": 2.7}, {"ion pair": "e⁻ + Nb(OMe)3 → Nb(OMe)2⁺ + OCH3⁻ + e⁻", "eV": {"ωB97M-V": 9.28, "PBE0-D3(BJ)": 9.14, "r²SCAN-D4": 9.35, "B2GP-PLYP-D3(BJ)": 9.37, "CCSD(T)": 9.53}, "agreement": "They agree on its sign, and span 0.39 eV (4% of ωB97M-V's).", "of_which_eV": {"zero-point": -0.15, "spin–orbit": 0.0}}]}], "notes": ["In ωB97M-V the lowest dissociative ionisation here is e⁻ + Nb(OMe)3 → Nb(OMe)2⁺ + OCH3 + 2 e⁻, at 10.74 eV. It's the lowest in the other methods too.", "In ωB97M-V the lowest dissociative attachment here is e⁻ + Nb(OMe)3 → Nb(OMe)2 + OCH3⁻, at 2.69 eV. It's the lowest in the other methods too."]}, "structures": [{"species": "Nb(OMe)3", "spin": "singlet", "spins_relaxed": ["singlet", "triplet"], "electronic_energies_of_other_low_spins_over_this_one_eV": {"triplet": {"ωB97M-V": 0.34, "PBE0-D3(BJ)": 0.11, "r²SCAN-D4": 0.07, "B2GP-PLYP-D3(BJ)": 0.34}}, "starts_relaxed": {"by the learned potential": 66, "by DFT": 2}, "in_ωB97X-D3(BJ)": {"parts": [{"part": "Nb", "count": 1, "Hirshfeld_charge_e": 0.52}, {"part": "OMe", "count": 3, "distances_Å": {"Nb–O": 1.853}, "Hirshfeld_charge_e": -0.17}], "angles_degrees": {"O–Nb–O": [120]}, "zero_point_energy_eV": 3.406, "atoms_Å": "Nb 0.000 0.000 0.000; C 1.444 2.562 1.390; O 0.819 1.467 0.782; H 0.960 3.499 1.070; H 2.509 2.596 1.105; H 1.373 2.482 2.488; C -1.451 -2.242 1.857; O -0.826 -1.275 1.062; H -2.302 -2.689 1.315; H -1.824 -1.786 2.789; H -0.734 -3.039 2.114; C 0.044 -0.357 -3.233; O 0.018 -0.200 -1.842; H 1.039 -0.091 -3.627; H -0.710 0.299 -3.700; H -0.177 -1.402 -3.504"}}, {"species": "Nb(OMe)3⁺", "spin": "doublet", "⟨S²⟩_in_ωB97M-V": 0.75, "starts_relaxed": {"by the learned potential": 28, "by DFT": 2}, "in_ωB97X-D3(BJ)": {"parts": [{"part": "Nb", "count": 1, "Hirshfeld_charge_e": 1.05, "Hirshfeld_spin": 0.98}, {"part": "OMe", "count": 3, "distances_Å": {"Nb–O": 1.817}, "Hirshfeld_charge_e": -0.02, "Hirshfeld_spin": 0.01}], "angles_degrees": {"O–Nb–O": [120]}, "zero_point_energy_eV": 3.44, "atoms_Å": "Nb 0.000 0.000 0.000; C 1.096 2.871 1.043; O 0.633 1.602 0.579; H 1.469 2.761 2.071; H 0.255 3.579 1.019; H 1.899 3.218 0.379; C -0.791 -2.307 2.141; O -0.419 -1.296 1.202; H -1.787 -2.064 2.538; H -0.054 -2.321 2.956; H -0.815 -3.278 1.629; C -0.658 -0.448 -3.146; O -0.345 -0.256 -1.765; H 0.165 -0.046 -3.754; H -1.589 0.091 -3.370; H -0.786 -1.522 -3.338"}}, {"species": "Nb(OMe)3⁻", "spin": "doublet", "⟨S²⟩_in_ωB97M-V": 0.78, "spins_relaxed": ["doublet", "quartet"], "electronic_energies_of_other_low_spins_over_this_one_eV": {"quartet": {"ωB97M-V": 0.22, "PBE0-D3(BJ)": 0.03, "r²SCAN-D4": 0.06, "B2GP-PLYP-D3(BJ)": 0.13}}, "starts_relaxed": {"by the learned potential": 56, "by DFT": 5}, "in_ωB97X-D3(BJ)": {"parts": [{"part": "Nb", "count": 1, "Hirshfeld_charge_e": 0.16, "Hirshfeld_spin": 0.93}, {"part": "OMe", "count": 1, "distances_Å": {"Nb–O": 1.975}, "Hirshfeld_charge_e": -0.42, "Hirshfeld_spin": 0.07}, {"part": "OMe", "count": 2, "distances_Å": {"Nb–O": 1.915}, "Hirshfeld_charge_e": -0.37, "Hirshfeld_spin": 0.0}], "angles_degrees": {"O–Nb–O": [106, 107, 147]}, "zero_point_energy_eV": 3.339, "atoms_Å": "Nb 0.000 0.000 0.000; C 1.451 2.269 1.382; O 0.315 1.817 0.707; H 1.342 3.348 1.626; H 2.378 2.159 0.782; H 1.621 1.730 2.337; C -1.250 -2.081 2.158; O -0.791 -1.005 1.425; H -2.223 -2.448 1.771; H -1.397 -1.803 3.222; H -0.537 -2.929 2.129; C 1.101 -0.480 -3.019; O 0.676 -0.014 -1.792; H 1.677 0.298 -3.562; H 0.243 -0.768 -3.661; H 1.755 -1.369 -2.914"}}], "notes_on_the_results": {"doubts": ["In the reference determinant of CCSD(T), Nb(OMe)3⁻ is a mixture of spins (⟨S²⟩ is 0.97, against 0.75 for a pure doublet), which makes CCSD(T) and B2GP-PLYP-D3(BJ) less sure.", "In the reference determinant of B2GP-PLYP-D3(BJ), Nb(OMe)2⁻ is a mixture of spins (⟨S²⟩ is 2.31, against 2.00 for a pure triplet), which makes B2GP-PLYP-D3(BJ) less sure."]}, "run_times": ["search over shapes, conformers and spins, with the learned potential OrbMol-v2, 2 runs (11 to 16 atoms): 34 to 66 s each on 4 vCPUs (AMD EPYC).", "ωB97X-D3(BJ) relaxations of a neutral species, with its vibrations, and its single points in four functionals and with spin–orbit coupling, and its ions at that structure, its Hartree–Fock orbitals and its dipole in small fields, in PySCF, 2 runs (11 to 16 atoms): 637 to 1,002 s each on 8 vCPUs (AMD EPYC).", "CCSD(T) in a quadruple-zeta basis, in PySCF, 5 runs (16 atoms): 1,330 to 15,745 s each on 32 vCPUs (AMD EPYC, Intel Xeon).", "search over the ions' shapes, conformers and spins, with the learned potential OrbMol-v2, 3 runs (5 to 16 atoms): 34 to 129 s each on 4 vCPUs (AMD EPYC).", "ωB97X-D3(BJ) relaxations of a cation, with its vibrations, and its single points in four functionals and with spin–orbit coupling, in PySCF, 2 runs (11 to 16 atoms): 730 to 774 s each on 8 vCPUs (AMD EPYC).", "ωB97X-D3(BJ) relaxations of an anion, with its vibrations, and its single points in four functionals and with spin–orbit coupling, in PySCF, 2 runs (11 to 16 atoms): 780 to 2,853 s each on 8 vCPUs (AMD EPYC).", "CCSD(T) in a quadruple-zeta basis, in PySCF, 6 runs (11 atoms): 906 to 2,570 s each on 16 vCPUs (AMD EPYC, Intel Xeon).", "ωB97X-D3(BJ) relaxations of a neutral species, with its vibrations, and its single points in four functionals and with spin–orbit coupling, and its ions at that structure, its Hartree–Fock orbitals and its dipole in small fields, in PySCF (5 atoms): 64 s on 4 vCPUs (AMD EPYC).", "CCSD(T) in a quadruple-zeta basis, in PySCF, 3 runs (5 atoms): 11 to 30 s each on 4 vCPUs (AMD EPYC).", "ωB97X-D3(BJ) relaxations of a cation, with its vibrations, and its single points in four functionals and with spin–orbit coupling, in PySCF (5 atoms): 71 s on 4 vCPUs (AMD EPYC).", "ωB97X-D3(BJ) relaxations of an anion, with its vibrations, and its single points in four functionals and with spin–orbit coupling, in PySCF (5 atoms): 70 s on 4 vCPUs (AMD EPYC)."]}